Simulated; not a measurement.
{"formula": "Zr2MoZn", "space_group": "P4/mmm", "property": "Bader charges", "method": {"name": "r²SCAN, with Bader's analysis of the density", "program": "our DFT code", "known_error": "In our tests on over 100 crystals, our DFT code's and VASP's mean charges of an element differed by 0.01 e in the median, and by about 0.3 e at most, in perchlorates, where our DFT code's match a calculation with all the electrons."}, "notes": ["A Bader charge is not an oxidation state: in a salt it's usually smaller, and in an alloy it also counts how the atoms share the space.", "Our own script averages the atoms' charges, and gives any maximum of the density on a bond between two like atoms of a non-metal or metalloid to those atoms.", "Electrons between the atoms, as in an electride, count as an atom's unless the density has a maximum there."], "values": {"mean_charges_e": {"Zr": 1.12, "Mo": -1.22, "Zn": -1.02}, "mean_basin_volumes_Å3": {"Zr": 15.8, "Mo": 22.7, "Zn": 20.3}}, "structure": {"cell": {"a": 3.41, "c": 6.412}, "sites": [["Zr", "2g", 0, 0, 0.2413], ["Mo", "1c", 0.5, 0.5, 0], ["Zn", "1d", 0.5, 0.5, 0.5]], "relaxed_in": "r²SCAN", "starting_structure": "a calculated one from the Alexandria database"}, "ground_state": {"method": "r²SCAN", "program": "our DFT code", "energy_above_hull_meV_per_atom": 25, "magnetic_order": "none"}, "run_times": {"this_property": ["Our DFT code, r²SCAN single point with Bader charges (4 atoms, 2,744 k-points): 19 s on 4 vCPUs (AMD EPYC)."]}}